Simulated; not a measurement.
{"formula": "AgGaGeS4", "space_group": "I-4", "property": "band gap", "method": {"name": "HSE06, without phonons or spin–orbit coupling, but for the values that name the coupling", "program": "dft", "known_error": "In our tests on 80 compounds of Cu or Ag, HSE06 missed the measured gap by 0.35 eV on average, and was usually too narrow."}, "notes": ["HSE06's band edges were sought on its k-mesh, at points where the ground state's bands lie at or near their edges, and where its own levels pointed to a narrower gap. So a place that symmetry doesn't fix is usually taken from those bands, and is only rough.", "Coordinates of k are in the reciprocal axes of the conventional cell."], "caution": "The crystal's structure or ground state is in some doubt; see the notes after the results.", "values": {"band_gap_eV": 3.07, "gap_type": "indirect", "valence_top_at": "near k = (0.64, 0.06, 0.03)", "conduction_bottom_at": "Γ", "least_direct_gap_eV": 3.24, "least_direct_gap_at": "Γ", "band_gap_with_spin_orbit_eV": 3.05}, "measured": ["Measured on AgGaGeS4 (Fdd2): band gap 2.95 eV.", "Measured on AgGaGeS4 (Fdd2): band gap 2.8 eV."], "structure": {"cell": {"a": 5.737, "c": 9.675}, "sites": [["Ag", "2a", 0, 0, 0], ["Ga", "2b", 0, 0, 0.5], ["Ge", "2c", 0, 0.5, 0.25], ["S", "8g", 0.2187, 0.2435, 0.3646]], "relaxed_in": "r²SCAN", "starting_structure": "a calculated one from the Alexandria database"}, "ground_state": {"method": "r²SCAN", "program": "dft", "energy_above_hull_meV_per_atom": 0, "band_gap_eV": 2.32, "magnetic_order": "none"}, "notes_on_the_results": {"notes": ["The gap with spin–orbit coupling is HSE06's, less the 0.02 eV that the coupling takes from the gap in r²SCAN on this structure.", "The remaining notes are on the crystal's structure and ground state.", "Learned potentials relaxed some other structures of this formula and put them higher, and DFT didn't calculate them, so one may still be lower."]}, "run_times": {"this_property": ["HSE06 single point with band energies (7 atoms, 4×4×4 k-mesh, bands at 3 k-points): 18 s on 16 vCPUs (AMD EPYC).", "r²SCAN+SOC single point with band energies (7 atoms, 4×4×4 k-mesh, with a search for the band edges over many further k-points): 11 s on 16 vCPUs (AMD EPYC).", "Together these used 7.7 vCPU-minutes.", "Of these, the runs added for a study of the band edges with spin–orbit coupling (methods run: r²SCAN+SOC) used 2.9 vCPU-minutes.", "A calculation may also rest on runs that weren't added for it."]}}